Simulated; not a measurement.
{"formula": "CaRuAl4", "space_group": "Pmma", "property": "Bader charges", "method": {"name": "r²SCAN, with Bader's analysis of the density", "program": "our DFT code", "known_error": "In our tests on over 100 crystals, our DFT code's and VASP's mean charges of an element differed by 0.01 e in the median, and by about 0.3 e at most, in perchlorates, where our DFT code's match a calculation with all the electrons."}, "notes": ["Sites are numbered by element in the order of the structure's list, and are given only where an element's atoms differ by 0.05 e or more.", "A Bader charge is not an oxidation state: in a salt it's usually smaller, and in an alloy it also counts how the atoms share the space.", "Our own script averages the atoms' charges, and gives any maximum of the density on a bond between two like atoms of a non-metal or metalloid to those atoms.", "Electrons between the atoms, as in an electride, count as an atom's unless the density has a maximum there."], "structure": {"cell": {"a": 7.821, "b": 4.074, "c": 7.013}, "sites": [["Ca", "2e", 0.25, 0, 0.3814], ["Ru", "2e", 0.25, 0, 0.8088], ["Al", "2a", 0, 0, 0], ["Al", "2f", 0.25, 0.5, 0.0434], ["Al", "4j", 0.0683, 0.5, 0.7009]], "relaxed_in": "r²SCAN", "starting_structure": "a calculated one from the Alexandria database"}, "values": {"mean_charges_e": {"Ca": 1.33, "Ru": -4.8, "Al": 0.87}, "charges_of_unlike_sites_e": {"Al1": 1.56, "Al2": 0.64, "Al3": 0.63}, "mean_basin_volumes_Å3": {"Ca": 14.2, "Ru": 38.8, "Al": 14.7}}, "ground_state": {"method": "r²SCAN", "program": "our DFT code", "energy_above_hull_meV_per_atom": 88, "magnetic_order": "none"}, "run_times": {"this_property": ["Our DFT code, r²SCAN single point with Bader charges (12 atoms, 400 k-points): 13 s on 16 vCPUs (AMD EPYC)."]}}